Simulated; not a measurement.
{"formula": "BaAg2MgF6", "space_group": "P2_1/c", "property": "electric field gradients and quadrupole couplings", "method": {"name": "r²SCAN", "program": "dft", "known_error": "In our tests on 74 crystals, 83 quadrupole couplings of various elements lay typically 10% from the measured ones, and within 25% four times in five, though small ones can be far off."}, "notes": ["The gradients are for atoms at rest. Vzz is the tensor's principal value of largest size. A coupling is the size of eQVzz/h, for the isotope's tabulated quadrupole moment Q (Stone, IAEA, INDC(NDS)-0833, 2021). A site's number counts its element's sites in the structure's order.", "The remaining notes are on the crystal's structure and ground state.", "r²SCAN puts Cu's and Ag's filled d levels too high, so such a compound's gap is typically 1 to 2 eV too narrow, and can close."], "caution": "Some of these results are doubtful; see the notes after them.", "structure": {"cell": {"a": 5.823, "b": 6.224, "c": 10.258, "beta": 125.16}, "sites": [["Ag", "4e", 0.2503, 0.045, 0.7374], ["Ba", "2a", 0, 0, 0], ["Mg", "2d", 0.5, 0, 0.5], ["F", "4e", 0.1666, 0.1056, 0.2892], ["F", "4e", 0.2499, 0.6509, 0.0376], ["F", "4e", 0.4542, 0.2371, 0.1005]], "relaxed_in": "r²SCAN", "starting_structure": "a calculated one from the Alexandria database"}, "values": {"sites": {"Ag": {"Vzz_1e21_V_per_m2": -5.87, "asymmetry": 0.41}, "Ba": {"Vzz_1e21_V_per_m2": -14.6, "asymmetry": 0.55, "isotope": "137Ba", "quadrupole_coupling_size_MHz": 83.4, "highest_NQR_line_MHz": 43.8}, "Mg": {"Vzz_1e21_V_per_m2": -0.95, "asymmetry": 0.52, "Vzz_axis": "towards a neighbouring F", "isotope": "25Mg", "quadrupole_coupling_size_MHz": 4.58, "highest_NQR_line_MHz": 1.31}, "F1": {"Vzz_1e21_V_per_m2": -3.13, "asymmetry": 1.0}, "F2": {"Vzz_1e21_V_per_m2": 1.84, "asymmetry": 0.6}, "F3": {"Vzz_1e21_V_per_m2": 3.52, "asymmetry": 0.47}}}, "ground_state": {"method": "r²SCAN", "program": "dft", "energy_above_hull_meV_per_atom": 77, "magnetic_order": "none"}, "notes_on_the_results": {"notes": ["Where the asymmetry is near 1, Vzz's sign and axis say little."]}, "run_times": {"this_property": ["r²SCAN single point with electric field gradients (20 atoms, 140 k-points): 11 s on 16 vCPUs (AMD EPYC)."]}}